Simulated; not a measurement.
{"formula": "LaPS4", "space_group": "I4_1/acd", "property": "dielectric response", "method": {"name": "r²SCAN perturbation theory for the field, and r²SCAN+rVV10 finite displacements for the vibrations, at 0 K", "program": "dft", "known_error": "In our tests against measurements, in r²SCAN, electronic permittivities of main-group and closed-shell compounds were typically 4% too high (65 crystals), and static ones under 20 were 4% off (85, mostly measured at room temperature)."}, "notes": ["The indices and the reflectance, at normal incidence, hold well below the gap and above the vibrations, and the polarisability is by Clausius and Mossotti's relation. A single permittivity is a mean over directions, and the single index and the reflectance follow from the mean electronic permittivity. The principal indices are listed lowest first, and the birefringence is their spread.", "Tensors have x along a and y in the plane of a and b, and a Born tensor is that of the atom at its site's listed position, with a row for each direction of the field. An element's sites are numbered in the structure's order.", "The listed frequencies are harmonic, at Γ and transverse, with each degenerate set given once. Stability away from Γ wasn't calculated.", "The remaining notes are on the crystal's structure and ground state.", "The gap in r²SCAN+rVV10 is typically 20 to 30% too narrow, by our tests."], "caution": "The crystal's structure or ground state is in some doubt; see the notes after the results.", "values": {"static_permittivity": 9.53, "electronic_permittivity": 5.23, "ionic_permittivity": 4.3, "refractive_index": 2.29, "principal_refractive_indices": [2.259, 2.259, 2.342], "birefringence": 0.083, "reflectance_below_the_gap": 0.153, "electronic_polarisability_Å3_per_formula_unit": 20.6, "static_permittivity_tensor": [[8.99, 0, 0], [0, 8.99, 0], [0, 0, 10.6]], "electronic_permittivity_tensor": [[5.1, 0, 0], [0, 5.1, 0], [0, 0, 5.49]], "born_charges_e": [{"site": "La1", "mean": 3.92, "tensor": [[3.88, -0.18, 0], [0.18, 3.88, 0], [0, 0, 4.0]]}, {"site": "La2", "mean": 3.96, "tensor": [[3.75, -0.13, 0], [-0.13, 3.75, 0], [0, 0, 4.4]]}, {"site": "P", "mean": 2.68, "tensor": [[1.69, 0, 0], [0, 3.36, -0.17], [0, 0.12, 3.0]]}, {"site": "S1", "mean": -1.67, "tensor": [[-0.89, -0.09, -0.38], [-0.02, -2.4, 0], [-0.48, -0.08, -1.72]]}, {"site": "S2", "mean": -1.64, "tensor": [[-2.15, -0.24, 0.08], [-0.3, -0.9, 0.01], [0.05, -0.08, -1.88]]}], "infrared_active_frequencies_cm-1": [60, 63, 77, 87, 100, 118, 123, 134, 135, 139, 148, 167, 176, 181, 206, 252, 253, 274, 280, 295, 296, 421, 556, 556, 558, 566, 569], "permittivity_that_each_adds": [0.0, 0.04, 0.0, 0.04, 0.12, 0.05, 0.68, 1.22, 0.18, 0.49, 0.05, 0.32, 0.01, 0.0, 0.0, 0.03, 0.0, 0.2, 0.0, 0.37, 0.0, 0.0, 0.17, 0.0, 0.28, 0.01, 0.01], "other_optical_frequencies_cm-1": [47, 51, 60, 65, 65, 81, 82, 87, 94, 100, 100, 106, 106, 108, 110, 113, 113, 121, 123, 138, 140, 142, 146, 149, 155, 159, 160, 164, 171, 174, 177, 181, 181, 182, 185, 188, 196, 201, 202, 214, 214, 251, 252, 255, 257, 258, 260, 260, 269, 274, 276, 278, 284, 287, 291, 303, 310, 315, 316, 418, 418, 421, 423, 424, 553, 553, 559, 559, 562, 564, 565, 567, 574, 577, 580, 582, 589], "highest_polar_longitudinal_frequency_cm-1": 584}, "structure": {"origin_choice": 2, "cell": {"a": 11.003, "c": 19.516}, "sites": [["La", "8a", 0, 0.25, 0.375], ["La", "8b", 0, 0.25, 0.125], ["P", "16e", 0.0363, 0, 0.25], ["S", "32g", 0.0703, 0.0017, 0.8356], ["S", "32g", 0.095, 0.112, 0.0018]], "relaxed_in": "r²SCAN+rVV10", "starting_structure": "a calculated one from the Materials Project"}, "ground_state": {"method": "r²SCAN+rVV10", "program": "dft", "energy_above_hull_meV_per_atom": 0, "magnetic_order": "none"}, "notes_on_the_results": {"notes": ["Of the 4.30 that the ions add to the mean permittivity, 1.22 comes from the vibration at 134 cm⁻¹ (kinetic energy 50% La, 39% S and 11% P), 0.68 from that at 123 cm⁻¹ (61% S and 29% La) and 0.49 from that at 139 cm⁻¹ (66% S, 21% La and 12% P). The lowest vibration that adds 0.1 or more is at 100 cm⁻¹ (53% La and 41% S), and adds 0.12. The polar vibrations' mean frequency, weighted by what each adds and taken over inverse squares, is 150 cm⁻¹. That leaves out those under 100 cm⁻¹, which together add only 0.09.", "The lowest optical vibration's kinetic energy is 65% La and 29% S, and the highest one's 63% P and 36% S.", "The structure's symmetry forbids piezoelectricity.", "The remaining notes are on the crystal's structure and ground state.", "Learned potentials relaxed some other structures of this formula and put them higher, and DFT didn't calculate them, so one may still be lower."]}, "run_times": {"this_property": ["r²SCAN+rVV10 finite-difference Γ-point phonons with their ground state (48 atoms, 16 k-points): 7.1 min on 16 vCPUs (AMD EPYC).", "r²SCAN DFPT permittivity and Born charges with their ground state (48 atoms, 16 k-points, further k-points of its own for the field's response): 52 s on 16 vCPUs (AMD EPYC).", "Together these used 2.1 vCPU-hours."]}}